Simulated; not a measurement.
{"formula": "Na2PaMoO6", "space_group": "C2/m", "property": "orbital make-up of the electronic states", "method": {"name": "r²SCAN, with Löwdin's projections of the states", "program": "our DFT code", "known_error": "In our tests on 61 crystals, our DFT code and VASP agreed within 0.05 eV on a centre and 1 point on a share nine times in ten, but another choice of orbitals often changes a share by 10 to 60% of itself, and typically moves a centre by 0.1 eV, or by 0.3 for an early metal's d and 0.7 for a metal's p."}, "notes": ["Our DFT code projects the states on free atoms' orbitals, made orthogonal by Löwdin's method, and our own script averages over energy, so counts and shares are approximate.", "A shell's centre is the mean energy of the middle 80% of its filled states, over all its element's atoms, and its marks are the means around their 10% and 90% points. Its count includes its share of the bonds, so a formally empty shell has one too.", "What a shell has below the lowest energy that is counted, as in the 2s bands of N, O and F, is left out, so its count can be short.", "Energies are from the valence-band top, and states are counted down to −12 eV. A shell may have gaps between its marks, so its centre is a mean and needn't be a level. Weight in a distant band can pull a mark far out, and the centre too.", "In reality the 5f states of Pa are much changed by spin–orbit coupling and by correlation, which are left out, so their figures are only a rough guide.", "The shares of the highest filled and the lowest empty state are means over any states that are degenerate with them. Those within 0.3 eV can differ, since a flatter band nearby can outweigh that state.", "The rest of the states lies in shells that aren't named, such as most elements' outer s, or in no orbital, as between the atoms. Most metals' empty p shells aren't projected on, so their neighbours' counts and shares take in part of that weight.", "The d shell of Pa is wide enough to take in part of the neighbours' states, so its weight in the filled states can be too high.", "The remaining notes are on the crystal's structure and ground state.", "Few compounds of Pa have been made, so a missing competing phase is likelier than usual.", "r²SCAN can choose the wrong magnetic order, or give one to a crystal that really has none."], "caution": "The crystal's structure or ground state is in some doubt; see the notes after the results.", "structure": {"cell": {"a": 9.78, "b": 5.793, "c": 5.642, "beta": 125.21}, "sites": [["Na", "4i", 0.2521, 0, 0.7767], ["Pa", "2a", 0, 0, 0], ["Mo", "2d", 0, 0.5, 0.5], ["O", "4i", 0.2742, 0, 0.3772], ["O", "8j", 0.055, 0.257, 0.7965]], "relaxed_in": "r²SCAN", "starting_structure": "a calculated one from the Alexandria database"}, "values": {"filled_shells": {"Pa 6d": {"electrons_per_atom": 1.7, "centre_eV": -5.04, "lower_mark_eV": -6.7, "upper_mark_eV": -3.2}, "Pa 5f": {"electrons_per_atom": 1.5, "centre_eV": -3.74, "lower_mark_eV": -5.5, "upper_mark_eV": -2.1}, "Mo 4d": {"electrons_per_atom": 3.5, "centre_eV": -5.11, "lower_mark_eV": -6.7, "upper_mark_eV": -0.1}, "O 2p": {"electrons_per_atom": 4.8, "centre_eV": -4.14, "lower_mark_eV": -6.2, "upper_mark_eV": -2.6}}, "shares_within_0.3_eV_of_the_valence_band_top_percent": {"Mo 4d": 60, "O 2p": 24, "Pa 5f": 8, "Pa 6d": 5, "the rest": 3}, "shares_within_0.3_eV_of_the_conduction_band_bottom_percent": {"Mo 4d": 60, "O 2p": 18, "Pa 5f": 12, "Pa 6d": 7, "the rest": 3}, "shares_of_the_highest_filled_state_percent": {"Mo 4d": 59, "O 2p": 27, "Pa 5f": 7, "Pa 6d": 4, "the rest": 3}, "shares_of_the_lowest_empty_state_percent": {"Mo 4d": 68, "Pa 6d": 16, "O 2p": 15, "the rest": 2}}, "ground_state": {"method": "r²SCAN", "program": "our DFT code", "energy_above_hull_meV_per_atom": 116, "magnetic_order": "antiferromagnetic"}, "notes_on_the_results": {"notes": ["The remaining notes are on the crystal's structure and ground state.", "Without a U, the gap in r²SCAN of a compound with moments on an open d shell can be several times too narrow."]}, "run_times": {"this_property": ["Our DFT code, r²SCAN single point with density of states (20 atoms, 100 k-points, 700-point k-mesh for the density of states, spin-polarised): 3.2 min on 16 vCPUs (Intel Xeon)."]}}